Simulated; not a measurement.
{"formula": "Sr2ScGaO5", "space_group": "Ima2", "property": "band gap under pressure", "method": {"name": "r²SCAN, from cells of slightly less and more volume with the shape and atoms relaxed, at 0 K", "program": "dft", "known_error": "In our tests of r²SCAN on nine mostly stiff crystals without moments, the gap's dE/d ln V was on average 1.0 eV from the measured one and its dE/dP 7 meV per GPa, though a soft crystal's error per GPa can be many times that."}, "notes": ["The remaining notes are on the crystal's structure and ground state.", "The gap in r²SCAN is typically 20 to 30% too narrow, by our tests."], "structure": {"cell": {"a": 15.112, "b": 5.925, "c": 5.697}, "sites": [["Sr", "8c", 0.1116, 0.0205, 0], ["Sc", "4a", 0, 0, 0.4937], ["Ga", "4b", 0.25, 0.5722, 0.0238], ["O", "4b", 0.25, 0.6592, 0.3447], ["O", "8c", 0.012, 0.7465, 0.2459], ["O", "8c", 0.1441, 0.0663, 0.4721]], "relaxed_in": "r²SCAN", "starting_structure": "a calculated one from the Materials Project"}, "values": {"gap_slope_with_pressure_meV_per_GPa": 21.1, "gap_slope_with_log_volume_eV": -2.58, "least_direct_gap_slope_with_log_volume_eV": -2.59, "hydrostatic_bulk_modulus_GPa": 122}, "ground_state": {"method": "r²SCAN", "program": "dft", "energy_above_hull_meV_per_atom": 0, "band_gap_eV": 3.44, "magnetic_order": "none"}, "notes_on_the_results": {"notes": ["With 2% less and more volume (steps of 0.02 in ln V), and the shape and atoms relaxed, the pressure changes by +2.55 and −2.34 GPa, which is a bulk modulus of 122 GPa. Each 1% of volume changes a by 0.40%, b by 0.27% and c by 0.33%.", "The r²SCAN gap changes by +52 meV when squeezed and by −51 meV when stretched, so dE/d ln V is −2.58 eV and dE/dP is 21.1 meV per GPa.", "The gap stays direct, so the least direct gap has nearly the same slope."]}, "run_times": {"this_property": ["r²SCAN relaxation in a fixed cell, 6 runs (18 atoms, 147 k-points): from 12 s (1 step) to 31 s (5 steps) on 16 vCPUs (AMD EPYC), summing to 2.2 min.", "r²SCAN single point with band energies, 3 runs (18 atoms, 32 k-points, bands at 47 k-points): 9 to 12 s each on 16 vCPUs (AMD EPYC), summing to 32 s.", "Together these used 43 vCPU-minutes."]}}